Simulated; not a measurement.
{"formula": "SrMoO4", "space_group": "I4_1/a", "property": "sound speeds, the Debye temperature, and rough estimates of the thermal conductivity", "method": {"name": "Christoffel's equation for sound, starting from the crystal as relaxed in RPBE", "program": "dft", "run_in": "RPBE", "by_quantity": ["Debye temperature, longitudinal speed of sound, transverse speed of sound: RPBE, from the elastic constants"], "in_general": "The elastic constants, from strained cells in the ground state's own method, give the speeds and the Debye temperature. Cahill's model gives the conductivity of a glass, and Slack's formula a rough one for the crystal, with no scattering calculated and the anharmonicity guessed from Poisson's ratio. In our test on 51 measured crystals, with r²SCAN's elastic constants, Slack's was typically off by a factor of 2.6, either way. The ground state's own program gives the stresses. Our own scripts fit the elastic constants to them, and apply the published formulas."}, "structure": {"origin_choice": 2, "cell": {"a": 5.545, "c": 12.484}, "sites": [["Sr", "4a", 0, 0.25, 0.125], ["Mo", "4b", 0, 0.25, 0.625], ["O", "16f", 0.1275, 0.0122, 0.7037]], "relaxed_in": "RPBE", "starting_structure": "a measured one from the Crystallography Open Database"}, "values": {"longitudinal_sound_speed_of_a_polycrystal_in_km/s": 4.5, "shear_sound_speed_of_a_polycrystal_in_km/s": 2.44, "Debye_mean_of_the_sound_speeds_in_km/s": 2.71, "highest_sound_speed_in_any_direction_in_km/s": 4.8, "lowest_sound_speed_in_any_direction_in_km/s": 2.21, "acoustic_impedance_of_a_polycrystal_in_MRayl": 19.3, "Debye_temperature_from_the_elastic_constants_in_K": 320, "least_lattice_thermal_conductivity_at_300_K_by_Cahill's_model_in_W/(m_K)": 0.76, "lattice_thermal_conductivity_at_300_K_by_Slack's_formula_in_W/(m_K)": 2.3}, "notes_on_the_results": {"notes": ["Sound, from the elastic constants by the DFT code's RPBE: in a polycrystal 4.50 km/s lengthwise and 2.44 in shear, from a bulk modulus of 52.7 GPa, a shear modulus of 25.4 GPa and a density of 4.28 g/cm³. Its acoustic impedance is 19.3 MRayl.", "The three waves' speeds in km/s are 4.66, 2.50 and 2.41 along a; 4.24, 2.41 and 2.41 along c. Over all directions they range from 2.21 to 4.80.", "Debye temperature: 320 K, from a mean speed of 2.71 km/s, which is over the single crystal's directions and weights the slowest waves most.", "Cahill's model gives 0.76 W/(m K) at 300 K for the conductivity that its lattice would have as a glass, which is roughly the least that it could have.", "Slack's formula gives 2.3 W/(m K) at 300 K, for 12 atoms in the primitive cell and a Grüneisen parameter of 1.73, which is only guessed from Poisson's ratio, 0.29. No scattering of phonons was calculated."]}, "run_times": {"this_calculation": ["RPBE relaxation in a fixed cell for the elastic constants, 4 runs (12 atoms, 128 k-points, 6 steps): 8 to 26 s each on 16 vCPUs, summing to 70 s.", "RPBE relaxation in a fixed cell for the elastic constants (12 atoms, 128 k-points, 1 step): 4 s on 4 vCPUs (Intel Xeon).", "Together these used 19 vCPU-minutes."]}}